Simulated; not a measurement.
{"formula": "ZrSi2", "space_group": "Cmcm", "property": "the elastic constants, and the bulk, shear and Young's moduli", "method": {"name": "small strains, starting from the crystal as relaxed in RPBE", "program": "our DFT code", "run_in": "RPBE", "as_run": ["Our DFT code strained the relaxed crystal, in RPBE."], "in_general": "The cell is strained slightly along each independent direction, its atoms are relaxed, and the elastic constants are read from the stresses, in the ground state's own method and magnetic order. The moduli are Hill's means for a dense polycrystal at 0 K. They say how a perfect crystal gives at first, and nothing of when it yields or breaks. Our DFT code, VASP or ABINIT gives the forces and stresses, and our own scripts fit the constants to them. Outside our DFT code they also relax the atoms, and they correct VASP's stress for its cutoff."}, "notes": ["Our DFT code strained the relaxed crystal, in RPBE."], "structure": {"cell": {"a": 3.722, "b": 14.9, "c": 3.696}, "sites": [["Zr", "4c", 0, 0.1056, 0.25], ["Si", "4c", 0, 0.4471, 0.25], ["Si", "4c", 0, 0.7497, 0.25]], "relaxed_in": "RPBE", "starting_structure": "a measured one from the Crystallography Open Database"}, "values": {"bulk_modulus_in_GPa": 120, "shear_modulus_in_GPa": 91, "Young's_modulus_in_GPa": 219}, "notes_on_the_results": {"notes": ["Elastic constants in GPa (atoms relaxed under strains of about 2%, x along a and y in the plane of a and b): C₁₁ = 226, C₁₂ = 72.5, C₁₃ = 83.1, C₂₂ = 175, C₂₃ = 62.7, C₃₃ = 266, C₄₄ = 100, C₅₅ = 117, C₆₆ = 103.", "A polycrystal, by Hill's mean: bulk modulus 120 GPa, shear modulus 91.5 GPa, Young's modulus 219 GPa, Poisson's ratio 0.20."]}, "run_times": {"this_calculation": ["Our DFT code, RPBE relaxation in a fixed cell for the elastic constants, 6 runs (6 atoms, 18×18×18 k-mesh): from 44 s to 81 s (both of those: 5 steps) on 16 vCPUs, summing to 5.3 min."]}}